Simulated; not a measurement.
{"formula": "InCrO4F", "space_group": "C2/m", "property": "band gap", "method": {"name": "HSE06, without phonons or spin–orbit coupling, but for the values that name the coupling", "program": "dft", "known_error": "We have no test on chromates, and in our tests on 35 oxides of other early transition metals with wide gaps, HSE06 lay 1.0 eV above the measured edge of absorption on average."}, "notes": ["The chromate ion also absorbs light below this gap, by an excitation within the ion, so the gap is no edge of absorption.", "HSE06's band edges were sought on its k-mesh, at points where the ground state's bands lie at or near their edges, and where its own levels pointed to a narrower gap. So a place that symmetry doesn't fix is usually taken from those bands, and is only rough.", "Coordinates of k are in the reciprocal axes of the conventional cell."], "values": {"band_gap_eV": 3.82, "gap_type": "indirect", "valence_top_at": "Γ", "conduction_bottom_at": "near k = (0.75, 0, −0.13)", "least_direct_gap_eV": 3.93, "least_direct_gap_at": "near k = (0.67, 0, −0.23)", "band_gap_with_spin_orbit_eV": 3.82}, "structure": {"cell": {"a": 8.607, "b": 6.9, "c": 8.431, "beta": 119.31}, "sites": [["In", "4i", 0.1744, 0, 0.2082], ["Cr", "4i", 0.3528, 0, 0.6885], ["O", "4i", 0.1998, 0, 0.4724], ["O", "4i", 0.4515, 0, 0.2982], ["O", "8j", 0.1703, 0.3081, 0.2114], ["F", "4i", 0.1065, 0, 0.9325]], "relaxed_in": "r²SCAN", "starting_structure": "a calculated one from the Alexandria database"}, "ground_state": {"method": "r²SCAN", "program": "dft", "energy_above_hull_meV_per_atom": 0, "band_gap_eV": 2.73, "magnetic_order": "none"}, "notes_on_the_results": {"notes": ["Spin–orbit coupling doesn't change the gap in r²SCAN on this structure, and so is taken not to change HSE06's."]}, "run_times": {"this_property": ["HSE06 single point with band energies (14 atoms, 48 k-points, bands at 5 k-points): 25 s on 16 vCPUs (AMD EPYC).", "r²SCAN+SOC single point with band energies (14 atoms, 48 k-points, with a search for the band edges over many further k-points): 11 s on 16 vCPUs (AMD EPYC).", "Together these used 9.6 vCPU-minutes.", "Of these, the runs added for a study of the band edges with spin–orbit coupling (methods run: r²SCAN+SOC) used 2.9 vCPU-minutes.", "A calculation may also rest on runs that weren't added for it."]}}